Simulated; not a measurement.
{"formula": "Zr2Pd4Au3", "space_group": "C2/m", "property": "plasma frequency and Fermi velocity", "method": {"name": "r²SCAN", "program": "The DFT code and BoltzTraP2 26.3.1", "known_error": "In our tests on 28 metals, its plasma frequencies missed the measured ones by 13% in the median and were mostly too high, most of all in the magnets Fe and FeSn, at 1.7 and 2.6 times the measured."}, "notes": ["BoltzTraP2 interpolated the bands from 2896 irreducible k-points. The sums over the Fermi surface are at 300 K, without spin–orbit coupling. The plasma frequency is Drude's, unscreened. All electrons are taken to have one mean free path λ, which isn't calculated. Correlations that make electrons heavier are left out."], "values": {"plasma_frequency_eV": 3.42, "rms_fermi_velocity_1e5_m_per_s": 4.26, "resistivity_times_mean_free_path_1e-16_ohm_m2": 19.1, "lowest_plasma_frequency_eV": 3.06, "highest_plasma_frequency_eV": 3.73, "resistivity_times_mean_free_path_along_best_axis_1e-16_ohm_m2": 16.2, "resistivity_times_mean_free_path_along_worst_axis_1e-16_ohm_m2": 23.5}, "structure": {"cell": {"a": 9.041, "b": 4.05, "c": 8.675, "beta": 107.36}, "sites": [["Zr", "4i", 0.3304, 0, 0.7773], ["Pd", "4i", 0.0019, 0, 0.3262], ["Pd", "4i", 0.3334, 0, 0.1076], ["Au", "2a", 0, 0, 0], ["Au", "4i", 0.3354, 0, 0.4421]], "relaxed_in": "r²SCAN", "starting_structure": "a calculated one from the Alexandria database"}, "ground_state": {"method": "r²SCAN", "program": "dft", "energy_above_hull_meV_per_atom": 7, "magnetic_order": "none"}, "notes_on_the_results": {"notes": ["The plasma frequency is 3.73 eV along b, 3.43 at 16° from [10−1] and 3.06 at 13° from [101], with a root mean square of 3.42. On their own k-mesh, these sums have 0.42 states per eV and atom at the Fermi level.", "The resistivity times λ is 16.2 × 10⁻¹⁶ Ω m² along b, 18.9 at 17° from c and 23.5 at 17° from the normal to the bc plane, with a harmonic mean of 19.1."]}, "run_times": {"this_property": ["r²SCAN single point with band energies, 9 runs (9 atoms, 300 k-points): from 13 s (bands at 163 k-points) to 27 s (bands at 965 k-points) on 16 vCPUs (AMD EPYC), summing to 3.1 min.", "BoltzTraP2, band interpolation and Boltzmann transport, 4 runs (9 atoms, 4 bands): from 3 s (163 irreducible k-points) to 48 s (2,896 irreducible k-points) on 4 vCPUs (AMD EPYC), summing to 61 s.", "Together these used 54 vCPU-minutes."]}}